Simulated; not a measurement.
{"series": "H2O* + O* → 2 OH* on RhAl(110)", "what_changes": "the layer that covers the face", "about": "These values are gathered from the members' own records, and the series may have further members that aren't given here. A pair of members is compared in the methods that have both. The methods disagree on it if two put it in opposite orders, each by more than any stated margin, and it's otherwise too close to tell if one is within that margin. Signs are counted likewise. A percentage is null where the mean size is within the margin. Agreement between methods doesn't show that they're right.", "quantities": [{"quantity": "the top above the reactants, in eV", "methods_and_checks": ["Plane-wave PAW DFT. rev-vdW-DF2 made the structures and vibrations, from starts that learned potentials proposed, and r²SCAN+rVV10, optB88-vdW and RPBE are single points on those structures. optB88-vdW is close kin to rev-vdW-DF2, so their agreement shows little. RPBE has no dispersion, so it binds large fragments too weakly, to the slab and to each other. A star marks what is adsorbed. Energies are electronic, with no zero-point energy unless they say so. PET-MAD ran with D3 dispersion. A covered cell keeps its whole layer, and no barrier to getting through that is counted. Against 15 barriers of small molecules on Ru, Rh, Ir and NiAl, derived from measurements (three are those of functionals that match molecular beams, one of them RPBE), the mean absolute error was 0.41 eV (46% of the mean size) in rev-vdW-DF2, 0.50 (55%) in r²SCAN+rVV10, 0.35 (39%) in optB88-vdW and 0.16 (18%) in RPBE. On average rev-vdW-DF2 put the 7 from the gas 0.56 eV (77%) too low, the 5 splittings on the surface 0.29 eV (31%) too low and the 3 recombinations 0.28 eV (22%) too high. In rev-vdW-DF2, 29 differences between them of over 0.2 eV (0.87 on average) were 58% off, and 86% had the right sign. So rev-vdW-DF2 missed our pass mark (0.2 eV and 25%, with differences under 50% off and 85% right in sign). RPBE met it. Trends between faces are barely tested. No measured case had a halogen, a precursor or a large ligand, or was on Mo or a silicide. That check is of clean faces. Among spectators only two values were checked, water's binding among O on Ru and CO's barrier to burning among O on Rh (with 0.44 of a layer, against the measured 0.5), and the mean absolute error was 0.18 eV (20% of the mean size) in rev-vdW-DF2, 0.33 (37%) in r²SCAN+rVV10, 0.18 (21%) in optB88-vdW and 0.27 (30%) in RPBE. These are too few for a pass."], "members": [{"member": "none", "rev-vdW-DF2": 0.31, "r²SCAN+rVV10": 0.34, "optB88-vdW": 0.33, "RPBE": 0.4}, {"member": "Al(CH3)*, 7 in the cell, or 6.9 a nm²", "note": "Its own record lists doubts. ", "rev-vdW-DF2": 0.63, "r²SCAN+rVV10": 0.62, "optB88-vdW": 0.56, "RPBE": 1.18}, {"member": "O*, 9 in the cell, or 8.9 a nm²", "note": "Its own record lists doubts. ", "rev-vdW-DF2": 0.32, "r²SCAN+rVV10": 0.46, "optB88-vdW": 0.3, "RPBE": 0.24}], "agreement": {"margin": 0.05, "all methods but RPBE": {"on_each_member's_sign": {"agree": 3, "disagree": 0}, "on_each_pair's_order": {"agree": 2, "disagree": 0, "too_close_to_tell": 1}}, "all methods": {"on_each_member's_sign": {"agree": 3, "disagree": 0}, "on_each_pair's_order": {"agree": 2, "disagree": 1}}, "r²SCAN+rVV10 against rev-vdW-DF2": {"on_each_member's_sign": {"agree": 3, "disagree": 0}, "on_each_pair's_order": {"agree": 2, "disagree": 0, "too_close_to_tell": 1}, "mean_difference": 0.0533, "mean_absolute_difference_as_percent_of_the_mean_size": 14.3, "mean_absolute_difference_in_changes_between_members_as_percent_of_their_mean_size": 46.9}, "optB88-vdW against rev-vdW-DF2": {"on_each_member's_sign": {"agree": 3, "disagree": 0}, "on_each_pair's_order": {"agree": 2, "disagree": 0, "too_close_to_tell": 1}, "mean_difference": -0.0233, "mean_absolute_difference_as_percent_of_the_mean_size": 8.7, "mean_absolute_difference_in_changes_between_members_as_percent_of_their_mean_size": 28.1}, "RPBE against rev-vdW-DF2": {"on_each_member's_sign": {"agree": 3, "disagree": 0}, "on_each_pair's_order": {"agree": 2, "disagree": 0, "too_close_to_tell": 1}, "mean_difference": 0.187, "mean_absolute_difference_as_percent_of_the_mean_size": 57.1, "mean_absolute_difference_in_changes_between_members_as_percent_of_their_mean_size": 196.9}}}]}